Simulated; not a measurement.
{"formula": "Zn3Mn3O8", "space_group": "C2/m", "property": "band gap and magnetic moments under pressure", "method": {"name": "r²SCAN+U (U = 1.7 eV on Mn), from cells of slightly less and more volume with the shape and atoms relaxed, at 0 K", "program": "dft", "known_error": "In our tests of r²SCAN on nine mostly stiff crystals without moments, the gap's dE/d ln V was on average 1.0 eV from the measured one and its dE/dP 7 meV per GPa, though a soft crystal's error per GPa can be many times that, and those tests say nothing of a magnet's slopes."}, "notes": ["The remaining notes are on the crystal's structure and ground state.", "In our tests on oxides, the gap in r²SCAN with a U missed measured ones by 0.5 eV on average, and was about as often too wide as too narrow.", "r²SCAN+U can choose the wrong magnetic order, or give one to a crystal that really has none."], "caution": "Some of these results are doubtful; see the notes after them.", "values": {"gap_slope_with_pressure_meV_per_GPa": -0.7, "gap_slope_with_log_volume_eV": 0.13, "least_direct_gap_slope_with_log_volume_eV": 0.73, "log_moment_slope_with_log_volume": 0.29, "hydrostatic_bulk_modulus_GPa": 177}, "structure": {"cell": {"a": 10.11, "b": 5.973, "c": 6.009, "beta": 125.43}, "sites": [["Zn", "2a", 0, 0, 0], ["Zn", "4i", 0.3747, 0, 0.6008], ["Mn", "2c", 0, 0, 0.5], ["Mn", "4e", 0.25, 0.25, 0], ["O", "4i", 0.2311, 0, 0.718], ["O", "4i", 0.2462, 0, 0.1993], ["O", "8j", 0.0135, 0.2259, 0.7434]], "relaxed_in": "r²SCAN+U (U = 1.7 eV on Mn)", "starting_structure": "a guess, made by putting other elements into another crystal's structure, and relaxing or resizing it with learned potentials"}, "ground_state": {"method": "r²SCAN+U", "program": "dft", "energy_above_hull_meV_per_atom": 15, "band_gap_eV": 0.25, "magnetic_order": "ferromagnetic"}, "notes_on_the_results": {"notes": ["With 1% less and more volume (steps of 0.01 in ln V), and the shape and atoms relaxed, in the same magnetic order, the pressure changes by +1.81 and −1.73 GPa, which is a bulk modulus of 177 GPa. Each 1% of volume changes a by 0.32%, b by 0.36% and c by 0.37%, and the angles too.", "The r²SCAN+U gap changes by −1 meV when squeezed and by +1 meV when stretched, so dE/d ln V is 0.13 eV and dE/dP is −0.7 meV per GPa.", "The least direct gap changes by −8 meV when squeezed and by +7 meV when stretched, so its dE/d ln V is 0.73 eV and its dE/dP is −4.1 meV per GPa.", "The integral of the spin density's size, which is 0.84 μB per atom, changes by −0.29% when squeezed and by +0.30% when stretched, so d ln m/d ln V is 0.29. The net moment doesn't change.", "A slope of under 1 eV in the volume is within the method's error, so even its sign is unsure.", "The remaining notes are on the crystal's structure and ground state.", "The gap depends on the magnetic order: on the k-points of the final runs in r²SCAN+U, an order with opposed spins at +1.9 meV per Mn has a gap about 0.4 eV wider than the given order's."]}, "run_times": {"this_property": ["r²SCAN+U relaxation in a fixed cell, 9 runs (14 atoms, 288 k-points, spin-polarised): from 20 s (1 step) to 59 s (6 steps) on 16 vCPUs (AMD EPYC), summing to 5.1 min.", "r²SCAN+U single point with band energies, 3 runs (14 atoms, 288 k-points, bands at 241 k-points, spin-polarised): 27 to 36 s each on 16 vCPUs (AMD EPYC), summing to 93 s.", "Together these used 1.8 vCPU-hours."]}}